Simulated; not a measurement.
{"formula": "Hf6NiRu5", "space_group": "Immm", "property": "relaxed structure and formation energy", "method": {"name": "r²SCAN", "program": "dft", "known_error": "On magnetic metals in our tests, it missed measured formation enthalpies by 0.08 eV per atom and volumes by 2% on average. Its competing phases and elements may have used any of our builds. Put on one zero, their energies agreed within 0.13 meV per atom in nine of ten, but about one magnetic run in fifty ended in another state."}, "notes": ["A learned potential took the relaxation's first steps, and DFT finished it. No distortion of lower symmetry was looked for, except any that an order of spins or orbitals brings, so the crystal may be unstable against one.", "The values with spin–orbit coupling rest on a further run, with no atom moved and the spins started along c. All the others leave it out.", "The hull is built from a list of measured and predicted phases of these elements, in the same method. Most of those were relaxed by a learned potential and then loosely by DFT, which in a few left the potential's cell as it was.", "In our tests the cohesive energies of 22 transition metals missed by 0.4 eV per atom on average, and a compound carries its elements' errors in proportion.", "The states at the Fermi level are averaged over about 0.1 eV.", "A label such as Hf1 counts that element's sites, in the structure's order.", "The formation energy is relative to hcp Hf, ferromagnetic fcc Ni and hcp Ru.", "Our list of phases has no other structure of this formula, so none was compared.", "r²SCAN can give a metal moments that are too large, or that the real one lacks, and can choose the wrong order."], "structure": {"cell": {"a": 4.559, "b": 6.445, "c": 13.682}, "sites": [["Hf", "4g", 0, 0.2489, 0], ["Hf", "8l", 0, 0.2507, 0.3339], ["Ni", "2b", 0, 0.5, 0.5], ["Ru", "2c", 0.5, 0.5, 0], ["Ru", "4i", 0, 0, 0.1664], ["Ru", "4j", 0.5, 0, 0.3336]], "relaxed_in": "r²SCAN", "before_relaxation": {"source": "a calculated one from the Alexandria database", "space_group": "Immm", "cell": {"a": 4.591, "b": 6.446, "c": 13.764}, "sites": [["Hf", "4g", 0, 0.2486, 0], ["Hf", "8l", 0, 0.2509, 0.3339], ["Ni", "2b", 0, 0.5, 0.5], ["Ru", "2c", 0.5, 0.5, 0], ["Ru", "4i", 0, 0, 0.1667], ["Ru", "4j", 0.5, 0, 0.3339]]}}, "values": {"formation_energy_eV_per_atom": -0.761, "energy_above_hull_meV_per_atom": 43, "cohesive_energy_eV_per_atom": 6.95, "band_gap_eV": 0.0, "states_at_fermi_level_per_eV_per_atom": 0.23, "unenhanced_sommerfeld_coefficient_mJ_per_K2_per_mol_of_atoms": 0.53, "density_g_per_cm3": 13.51, "volume_Å3_per_atom": 16.75, "magnetic_order": "antiferromagnetic", "kind_of_order_is_decided_in_this_method": true, "net_moment_μB_per_formula_unit": 0.0, "formation_energy_with_spin_orbit_eV_per_atom": -0.77, "band_gap_with_spin_orbit_eV": 0.0, "states_at_fermi_level_with_spin_orbit_per_eV_per_atom": 0.23, "dimensions_of_bonding": 3, "is_polar": false, "nearest_neighbours_Å": {"Hf–Ni": 2.78, "Hf–Ru": 2.79}, "neighbours": {"Hf1": "6 Ru (4 at 2.79 and 2 at 2.80 Å), 2 Ni at 2.79 Å and 6 Hf (1 at 3.21, 4 at 3.22 and 1 at 3.24 Å)", "Hf2": "1 Ni at 2.78 Å, 7 Ru (5 at 2.79 and 2 at 2.80 Å) and 6 Hf at 3.21 to 3.24 Å", "Ni": "8 Hf (4 at 2.78 and 4 at 2.79 Å) and 6 Ru at 3.22 Å", "Ru1": "8 Hf (4 at 2.79 and 4 at 2.80 Å), 4 Ru at 3.22 Å and 2 Ni at 3.22 Å", "Ru2": "8 Hf (6 at 2.79 and 2 at 2.80 Å), 2 Ni at 3.22 Å and 4 Ru (2 at 3.22 and 2 at 3.23 Å)", "Ru3": "8 Hf (6 at 2.79 and 2 at 2.80 Å) and 6 Ru (4 at 3.22 and 2 at 3.23 Å)"}, "lowest_mixture_of_other_formulas": [{"formula": "HfRu", "space_group": "Pm-3m", "share_of_atoms": 0.833, "formation_energy_eV_per_atom": -0.864, "structure_is_from": "the Materials Project"}, {"formula": "HfNi", "space_group": "Cmcm", "share_of_atoms": 0.167, "formation_energy_eV_per_atom": -0.5, "structure_is_from": "the Materials Project"}], "energy_above_that_mixture_meV_per_atom": 43}, "run_times": {"relaxation_and_ground_state": ["The learned potential PET-OMat, first guess at the structure, which DFT may not use (12 atoms): 11 s on 4 vCPUs (AMD EPYC).", "r²SCAN single point, 4 runs (12 atoms): from 21 s (48 k-points, spin-polarised) to 67 s (192 k-points, spin-polarised, light settings) on 4 vCPUs (Intel Xeon), summing to 2.5 min.", "r²SCAN single point, 8 runs (spin-polarised): from 18 s (12 atoms, 240 k-points, light settings) to 3.3 min (24 atoms, 240 k-points) on 16 vCPUs, summing to 8.7 min.", "r²SCAN relaxation, 2 runs (spin-polarised, 4 steps): 17 s (12 atoms, 192 k-points) and 2.2 min (24 atoms, 240 k-points) on 16 vCPUs (AMD EPYC).", "r²SCAN single point with band energies (24 atoms, 240 k-points, bands at 189 k-points, spin-polarised): 2.2 min on 16 vCPUs (AMD EPYC).", "r²SCAN single point with density of states (24 atoms, 60 k-points, 480-point k-mesh for the density of states, spin-polarised): 48 s on 16 vCPUs (AMD EPYC).", "r²SCAN+SOC single point with density of states (24 atoms, 60 k-points, 480-point k-mesh for the density of states): 3.8 min on 16 vCPUs (AMD EPYC).", "Together these used 5.0 vCPU-hours."]}}